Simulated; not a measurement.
{"formula": "C2HAg2ClN2S2", "space_group": "P2_1/c", "property": "Bader charges", "method": {"name": "r²SCAN+rVV10, with Bader's analysis of the density", "program": "our DFT code", "known_error": "In our tests on over 100 crystals, our DFT code's and VASP's mean charges of an element differed by 0.01 e in the median, and by about 0.3 e at most, in perchlorates, where our DFT code's match a calculation with all the electrons."}, "notes": ["Sites are numbered by element in the order of the structure's list, and are given only where an element's atoms differ by 0.05 e or more.", "A Bader charge is not an oxidation state: in a salt it's usually smaller, and in an alloy it also counts how the atoms share the space.", "Our own script averages the atoms' charges, and gives any maximum of the density on a bond between two like atoms of a non-metal or metalloid to those atoms.", "The remaining notes are on the crystal's structure and ground state.", "r²SCAN+rVV10 puts Cu's and Ag's filled d levels too high, so such a compound's gap is typically 0.6 to 1.1 eV too narrow, and can close."], "structure": {"cell": {"a": 3.841, "b": 11.14, "c": 15.342, "beta": 91.96}, "sites": [["Ag", "4e", 0.0733, 0.0128, 0.4048], ["Ag", "4e", 0.386, 0.2117, 0.2266], ["C", "4e", 0.3927, 0.6451, 0.5987], ["C", "4e", 0.4501, 0.219, 0.5147], ["N", "4e", 0.3452, 0.1843, 0.4357], ["N", "4e", 0.4379, 0.2385, 0.8718], ["H", "4e", 0.2986, 0.5748, 0.6408], ["S", "4e", 0.3303, 0.645, 0.4873], ["S", "4e", 0.3868, 0.1407, 0.6091], ["Cl", "4e", 0.1047, 0.5506, 0.2686]], "relaxed_in": "r²SCAN+rVV10", "starting_structure": "a measured one from the Crystallography Open Database"}, "values": {"mean_charges_e": {"Ag": 0.54, "C": 0.32, "N": -0.77, "H": 0.2, "S": 0.14, "Cl": -0.65}, "charges_of_unlike_sites_e": {"C1": 0.43, "C2": 0.22, "S1": 0.33, "S2": -0.05}, "mean_basin_volumes_Å3": {"Ag": 21.3, "C": 9.3, "N": 11.9, "H": 5.2, "S": 22.5, "Cl": 28.7}}, "ground_state": {"method": "r²SCAN+rVV10", "program": "our DFT code", "energy_above_hull_meV_per_atom": 254, "magnetic_order": "none"}, "run_times": {"this_property": ["Our DFT code, r²SCAN+rVV10 single point with Bader charges (40 atoms, 64 k-points): 47 s on 16 vCPUs (AMD EPYC)."]}}